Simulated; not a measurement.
{"formula": "CaTiPt2", "space_group": "P4/mmm", "property": "relaxed structure and formation energy", "method": {"name": "r²SCAN", "program": "our DFT code", "known_error": "On alloys and other crystals with few anions or none in our tests, it missed measured formation enthalpies by 0.05 eV per atom and volumes by 1.5% on average. Its competing phases and elements may have used any of our builds. Put on one zero, their energies agreed within 0.13 meV per atom in nine of ten, but about one magnetic run in fifty ended in another state."}, "notes": ["A learned potential took the relaxation's first steps, and DFT finished it. No distortion of lower symmetry was looked for, except any that an order of spins or orbitals brings, so the crystal may be unstable against one.", "The values with spin–orbit coupling rest on a further run, with no atom moved. All the others leave it out. In our tests on six compounds, our DFT code and VASP differed by 0.01 eV per atom on average in the coupling's effect on the formation energy.", "The hull is built from a list of measured and predicted phases of these elements, in the same method. Most of those were relaxed by a learned potential and then loosely by DFT, which in a few left the potential's cell as it was.", "In our tests the cohesive energies of 22 transition metals missed by 0.4 eV per atom on average, and a compound carries its elements' errors in proportion.", "The states at the Fermi level are averaged over about 0.1 eV.", "The formation energy is relative to fcc Ca, ω-Ti (lower in r²SCAN than its usual form) and fcc Pt.", "Our list of phases has no other structure of this formula, so none was compared."], "values": {"formation_energy_eV_per_atom": -0.958, "energy_above_hull_meV_per_atom": 30, "cohesive_energy_eV_per_atom": 5.49, "band_gap_eV": 0.0, "states_at_fermi_level_per_eV_per_atom": 0.66, "unenhanced_sommerfeld_coefficient_mJ_per_K2_per_mol_of_atoms": 1.57, "density_g_per_cm3": 10.78, "volume_Å3_per_atom": 18.42, "magnetic_order": "none", "formation_energy_with_spin_orbit_eV_per_atom": -0.934, "band_gap_with_spin_orbit_eV": 0.0, "states_at_fermi_level_with_spin_orbit_per_eV_per_atom": 0.71, "dimensions_of_bonding": 3, "is_polar": false, "nearest_neighbours_Å": {"Ti–Pt": 2.68, "Ca–Pt": 3.14}, "neighbours": {"Ca": "8 Pt at 3.14 Å and 4 Ca at 3.20 Å", "Ti": "8 Pt at 2.68 Å and 4 Ti at 3.20 Å", "Pt": "4 Ti at 2.68 Å, 5 Pt (1 at 2.86 and 4 at 3.20 Å) and 4 Ca at 3.14 Å"}, "shortest_distances_of_other_pairs_Å": {"Ca–Ti": 3.6}, "lowest_mixture_of_other_formulas": [{"formula": "CaPt", "space_group": "P6_3/mmc", "share_of_atoms": 0.5, "formation_energy_eV_per_atom": -0.971, "structure_is_by_analogy": true}, {"formula": "TiPt", "space_group": "P2_1/m", "share_of_atoms": 0.5, "formation_energy_eV_per_atom": -1.005, "structure_is_by_analogy": true}], "energy_above_that_mixture_meV_per_atom": 30}, "structure": {"cell": {"a": 3.198, "c": 7.203}, "sites": [["Ca", "1a", 0, 0, 0], ["Ti", "1b", 0, 0, 0.5], ["Pt", "2h", 0.5, 0.5, 0.3016]], "relaxed_in": "r²SCAN", "before_relaxation": {"source": "a calculated one from the Alexandria database", "space_group": "P4/mmm", "cell": {"a": 3.213, "c": 7.25}, "sites": [["Ca", "1a", 0, 0, 0], ["Ti", "1b", 0, 0, 0.5], ["Pt", "2h", 0.5, 0.5, 0.3008]]}}, "notes_on_the_results": {"notes": ["The relaxed crystal is itself among the listed phases, one built by analogy with a form of CaHoPt₂.", "No lower state came from starting with parallel or opposed spins."]}, "run_times": {"relaxation_and_ground_state": ["The learned potential PET-MAD, first guess at the structure, which DFT may not use (4 atoms): 14 s on 4 vCPUs (Intel Xeon).", "Our DFT code, r²SCAN single point, 11 runs: from 5 s (4 atoms, 432 k-points, light settings) to 19 s (8 atoms, 256 k-points, spin-polarised, light settings) on 4 vCPUs (AMD EPYC), summing to 1.8 min.", "Our DFT code, r²SCAN relaxation (4 atoms, 486 k-points, 5 steps): 11 s on 4 vCPUs (AMD EPYC).", "Our DFT code, r²SCAN relaxation (4 atoms, 2,890 k-points, 5 steps): 12 s on 16 vCPUs (AMD EPYC).", "Our DFT code, r²SCAN single point with band energies (4 atoms, 576 k-points, bands at 270 k-points): 15 s on 4 vCPUs (AMD EPYC).", "Our DFT code, r²SCAN single point with density of states (4 atoms, 2,000 k-points): 14 s on 4 vCPUs (AMD EPYC).", "Our DFT code, r²SCAN+SOC single point with density of states (4 atoms, 2,000 k-points): 18 s on 16 vCPUs (AMD EPYC).", "Together these used 19 vCPU-minutes."]}}